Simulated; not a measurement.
{"formula": "K3CeTa2O9", "space_group": "P-3m1", "property": "Bader charges", "method": {"name": "r²SCAN, with Bader's analysis of the density", "program": "our DFT code", "known_error": "In our tests on over 100 crystals, our DFT code's and VASP's mean charges of an element differed by 0.01 e in the median, and by about 0.3 e at most, in perchlorates, where our DFT code's match a calculation with all the electrons."}, "notes": ["A Bader charge is not an oxidation state: in a salt it's usually smaller, and in an alloy it also counts how the atoms share the space.", "Our own script averages the atoms' charges, and gives any maximum of the density on a bond between two like atoms of a non-metal or metalloid to those atoms.", "Electrons between the atoms, as in an electride, count as an atom's unless the density has a maximum there.", "The values leave out spin–orbit coupling.", "The remaining notes are on the crystal's structure and ground state.", "r²SCAN leaves the 4f electron of trivalent Ce at the Fermi level, which can make an insulator a metal. A partly filled 4f shell has several states in r²SCAN, and a calculation can end in one that is up to 0.1 eV per atom above the lowest.", "Without a U, r²SCAN can turn an insulating oxide or halide with moments into a metal.", "r²SCAN can give a metal moments that are too large, or that the real one lacks, and can choose the wrong order."], "caution": "The crystal's structure or ground state is in some doubt; see the notes after the results.", "values": {"mean_charges_e": {"K": 0.85, "Ce": 2.4, "Ta": 3.02, "O": -1.22}, "mean_basin_volumes_Å3": {"K": 17.1, "Ce": 15.4, "Ta": 9.1, "O": 14.4}}, "structure": {"cell": {"a": 5.851, "c": 7.225}, "sites": [["K", "1a", 0, 0, 0], ["K", "2d", "1/3", "2/3", 0.3313], ["Ce", "1b", 0, 0, 0.5], ["Ta", "2d", "1/3", "2/3", 0.8414], ["O", "3e", 0.5, 0, 0], ["O", "6i", 0.1763, 0.8237, 0.6854]], "relaxed_in": "r²SCAN", "starting_structure": "a calculated one from the Alexandria database"}, "ground_state": {"method": "r²SCAN", "program": "our DFT code", "energy_above_hull_meV_per_atom": 79, "magnetic_order": "ferromagnetic", "kind_of_order_is_decided_in_this_method": false}, "notes_on_the_results": {"notes": ["The remaining notes are on the crystal's structure and ground state.", "The magnetic order is undecided, since a rougher run with opposed spins, which are slight within the atomic spheres, ended near or below parallel spins and wasn't followed up.", "The ground state's Fermi level lies about 0.2 eV below a gap of about 2.0 eV, with 1 hole between them for every 15 atoms."]}, "run_times": {"this_property": ["Our DFT code, r²SCAN single point with Bader charges (15 atoms, 525 k-points, spin-polarised): 32 s on 16 vCPUs (Intel Xeon)."]}}